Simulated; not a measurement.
{"formula": "SrRh3Ga2", "space_group": "P6/mmm", "property": "optical response and colour of a metal", "method": {"name": "r²SCAN", "program": "dft", "known_error": "In our tests on 21 metals, its reflectance near 633 nm missed the measured one by 4 percentage points in the median, but by 19 to 28 in copper, TiN and AuAl₂, and in an earlier test by 38 in VN."}, "notes": ["The spectrum is that of independent particles, without local fields or spin–orbit coupling. The free electrons' damping isn't calculated, but taken as 0.1 eV. The transitions between bands are smeared by 0.1 eV, and their lifetimes, which would smooth peaks and dips, are left out.", "A reflectance is a flat surface's at normal incidence, and the colour is that of its mirror reflection in daylight. They and ε are means over polarisations. The film is free-standing and has that mean ε, and the sunlight is AM1.5G. The sphere is far smaller than the wavelength, and a value for a range is a mean over photon energy. The dip is the lowest clear local minimum from 390 to 750 nm, and its place is only rough.", "The lowest plasmon is taken as the first energy at which ε₁ rises through zero with an ε₂ under 2, or under 5 if that zero is sharp. The strongest peak of energy loss can lie far higher. Over 8 eV ε₁ often grazes zero, so the plasmon can be many eV wide, and another zero could have counted. Its energy hasn't been tested against measurement."], "values": {"unscreened_plasma_energy_of_free_electrons_eV": 5.3, "least_unscreened_plasma_energy_over_polarisations_eV": 3.54, "polarisation_of_plasmon_and_onset": "along c", "lowest_plasmon_eV": 12.22, "interband_onset_eV": null, "reflectance_percent": {"450 nm": 52, "550 nm": 60, "633 nm": 58, "650 nm": 57}, "permittivity_at_633_nm": {"ε1": -5.3, "ε2": 13}, "dip_in_reflectance": {"wavelength_nm": 690, "reflectance_percent": 57}, "interband_ε2": {"0.5 eV": 22, "0.75 eV": 37, "1 eV": 55, "1.25 eV": 31, "1.5 eV": 15, "2 eV": 13, "3 eV": 7.1, "5 eV": 5.5}, "plasmonic_quality_−ε1/ε2_at_633_nm": 0.41, "colour_CIELAB": {"L*": 82, "a*": -4, "b*": 6, "C*": 7}, "sunlight_absorbed_by_an_opaque_piece_percent": 36, "daylight_through_a_10_nm_film_percent": 33, "width_of_hyperbolic_range_eV": 0.0, "absorption_of_a_small_sphere_in_water_um2_per_um3": {"400 to 700 nm": 24, "700 to 1350 nm": 5.7}, "mean_interband_ε2_from_800_to_2500_nm": 34}, "structure": {"cell": {"a": 5.689, "c": 3.779}, "sites": [["Sr", "1a", 0, 0, 0], ["Rh", "3g", 0.5, 0, 0.5], ["Ga", "2c", "1/3", "2/3", 0]], "relaxed_in": "r²SCAN", "starting_structure": "a calculated one from the Open Quantum Materials Database"}, "ground_state": {"method": "r²SCAN", "program": "dft", "energy_above_hull_meV_per_atom": 0, "magnetic_order": "none"}, "notes_on_the_results": {"notes": ["The free electrons' plasma energy is 5.30 eV (3.5 across c and 7.7 along c). The plasmon is given for light polarised along c, where the crystal conducts best. That polarisation's ε₁ first rises through zero at 4.54 eV, but with an ε₂ of 5.2 that is too damped to count as a plasmon. The lowest zero that is sharp, or has little loss, is the plasmon at 12.22 eV.", "Up to 8 eV, the mean ε₂ of the transitions between bands has local peaks of 56 at 1.0 eV and 6.9 at 4.2 eV. For light polarised along c, the ε₂ of the transitions between bands is already over 1 at 0.3 eV, the lowest energy that is looked at, so no onset is given. A clear window, in which it stays under 1 just above the plasmon, is looked for only where the plasmon lies under 5 eV.", "At 633 nm, by axis, ε is 2.1 + 14i across c and −20 + 10i along c. Depending on the polarisation, it reflects 45% across c and 83% along c, a contrast of 37 points by the unrounded values.", "Between 0.5 and 5 eV, a small sphere of it in water absorbs with its most prominent peak at 3.35 eV, where its cross-section for each volume is 57 μm² per μm³ and ε is −2.6 + 4.8i for the polarisation that absorbs most. The sphere's plasmon needs ε₁ near −3.5 and a small ε₂.", "From 4.61 eV to 7.91 eV, ε₁ is negative for one polarisation and positive for another, and that is the widest of several such stretches. But to count as hyperbolic it has to be larger in size than ε₂ in both, and no such range is 0.05 eV wide. Within that stretch it comes nearest at 6.32 eV, where ε is 1.7 + 4.1i across c and −1.2 + 4.2i along c."]}, "run_times": {"this_property": ["r²SCAN single point with independent-particle optics (6 atoms, 768 k-points, 98 bands, k·p interpolation between the k-points): 64 s on 4 vCPUs (AMD EPYC)."]}}